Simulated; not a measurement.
{"formula": "BaTi(PO4)2", "space_group": "C2/m", "property": "phonon spectrum", "method": {"name": "harmonic phonons by finite displacements in r²SCAN", "program": "Our DFT code for the forces and phonopy 4.13 for the interpolation, with our own scripts for the force constants and sums", "known_error": "In our tests of r²SCAN, 11 of 136 crystals with a measured structure had an imaginary mode, and in 7 crystals whose lowest mode was at 20i to 73i cm⁻¹, VASP's lay within 9 cm⁻¹ of it."}, "notes": ["The force constants are from frozen waves at 6 distinct wavevectors, on a superlattice that is at least 9 Å across.", "The LO–TO splitting is from Born charges and ε∞ found by perturbation theory in our DFT code with r²SCAN.", "The zone's boundary is listed only where a wave doubles the cell.", "The dispersion's lines are in the reciprocal axes of the conventional cell, and run from Γ up to the wave that doubles the primitive cell. A point with * is interpolated, which is least sure for the lowest branches, and can make a real mode imaginary. At ζ = 0 the longitudinal modes have their shift for that direction. On a superlattice under 10 Å across, a low mode with * can be off by half or more, as one was in our test of HfVGe.", "A negative frequency is an imaginary one.", "Wavevectors q are in the reciprocal axes of the conventional cell.", "The remaining notes are on the crystal's structure and ground state.", "In a wide-gap oxide of Ti, V, Nb, Ta, Mo or W, the gap in r²SCAN is typically 0 to 15% below the measured edge of absorption, by our tests."], "caution": "Some of these results are doubtful; see the notes after them.", "values": {"has_imaginary_modes": true, "most_imaginary_frequency_cm-1": -17, "most_imaginary_at": "q = (1, 0, 1/2)", "highest_frequency_cm-1": 1186, "optical_frequencies_at_gamma_cm-1": [71, 72, 100, 130, 136, 161, 185, 189, 224, 236, 238, 286, 301, 353, 392, 412, 426, 450, 453, 515, 539, 571, 588, 635, 643, 936, 951, 954, 973, 1023, 1041, 1089, 1182], "frequencies_at_zone_boundary_cm-1": {"q = (1, 0, 1/2)": [-17, 91, 98, 100, 118, 119, 135, 164, 171, 206, 235, 238, 266, 272, 288, 295, 306, 362, 398, 402, 462, 472, 530, 552, 565, 593, 626, 683, 940, 955, 981, 1011, 1016, 1101, 1118, 1170], "q = (0, 0, 1/2)": [35, 55, 58, 69, 87, 101, 122, 145, 170, 181, 208, 209, 222, 249, 293, 302, 349, 400, 415, 424, 451, 500, 526, 539, 570, 589, 634, 661, 936, 950, 955, 973, 1031, 1041, 1181, 1183], "q = (1/2, 1/2, 0)": [41, 60, 82, 100, 122, 134, 155, 163, 216, 222, 228, 243, 256, 267, 286, 293, 306, 386, 389, 403, 450, 467, 510, 560, 588, 604, 629, 654, 946, 964, 973, 1012, 1022, 1103, 1110, 1175], "q = (1, 0, 0)": [51, 69, 92, 96, 106, 111, 149, 169, 186, 192, 233, 237, 267, 272, 289, 295, 311, 358, 404, 418, 445, 461, 528, 552, 565, 593, 640, 677, 940, 956, 980, 1012, 1014, 1104, 1114, 1177], "q = (1/2, 1/2, 1/2)": [61, 72, 84, 107, 108, 140, 159, 174, 201, 216, 227, 247, 258, 266, 288, 289, 304, 386, 390, 404, 455, 462, 510, 559, 577, 612, 632, 653, 947, 963, 978, 1012, 1018, 1095, 1111, 1174]}, "dispersion_cm-1": {"(ζ, 0, 0)": {"ζ = 0": [0, 0, 0, 71, 77, 100, 130, 136, 161, 185, 192, 224, 236, 238, 301, 353, 372, 412, 420, 426, 453, 470, 539, 546, 571, 588, 635, 646, 936, 951, 973, 1007, 1041, 1089, 1151, 1182], "ζ = 1/4*": [-7, 34, 39, 73, 85, 96, 132, 144, 165, 189, 197, 224, 236, 240, 303, 340, 370, 411, 411, 418, 455, 464, 540, 545, 567, 591, 627, 667, 936, 952, 972, 1011, 1033, 1091, 1144, 1185], "ζ = 1/2*": [26, 60, 72, 76, 89, 100, 139, 160, 167, 203, 210, 231, 235, 250, 304, 310, 361, 375, 407, 408, 458, 469, 528, 549, 561, 596, 631, 680, 937, 954, 972, 1017, 1022, 1096, 1131, 1185], "ζ = 1": [51, 69, 92, 96, 106, 111, 149, 169, 186, 192, 233, 237, 267, 272, 289, 295, 311, 358, 404, 418, 445, 461, 528, 552, 565, 593, 640, 677, 940, 956, 980, 1012, 1014, 1104, 1114, 1177]}, "(0, ζ, 0)": {"ζ = 0": [0, 0, 0, 72, 83, 100, 130, 143, 161, 185, 189, 224, 238, 240, 286, 353, 391, 392, 426, 450, 453, 475, 515, 539, 571, 588, 635, 643, 951, 954, 973, 1023, 1041, 1089, 1111, 1182], "ζ = 1/2*": [35, 70, 83, 103, 129, 155, 182, 183, 202, 207, 210, 241, 255, 265, 284, 297, 339, 379, 396, 406, 427, 466, 505, 560, 591, 595, 629, 657, 944, 971, 978, 1001, 1040, 1101, 1108, 1165], "ζ = 1": [51, 69, 92, 96, 106, 111, 149, 169, 186, 192, 233, 237, 267, 272, 289, 295, 311, 358, 404, 418, 445, 461, 528, 552, 565, 593, 640, 677, 940, 956, 980, 1012, 1014, 1104, 1114, 1177]}, "(0, 0, ζ)": {"ζ = 0": [0, 0, 0, 71, 72, 100, 136, 161, 163, 185, 201, 224, 236, 238, 289, 301, 353, 396, 412, 426, 453, 500, 524, 539, 571, 588, 635, 661, 936, 951, 955, 973, 1032, 1041, 1182, 1182], "ζ = 1/4*": [32, 35, 60, 61, 69, 97, 141, 147, 167, 183, 202, 219, 226, 246, 291, 302, 351, 398, 414, 425, 452, 500, 525, 539, 570, 588, 635, 661, 936, 951, 955, 973, 1031, 1041, 1181, 1183], "ζ = 1/2": [35, 55, 58, 69, 87, 101, 122, 145, 170, 181, 208, 209, 222, 249, 293, 302, 349, 400, 415, 424, 451, 500, 526, 539, 570, 589, 634, 661, 936, 950, 955, 973, 1031, 1041, 1181, 1183]}}, "density_of_states": {"bin_width_cm-1": 100, "percent_of_modes": [10, 16, 17, 8, 10, 10, 7, 0, 0, 9, 7, 6], "percent_imaginary": 0.1}, "mean_frequency_cm-1": null, "zero_point_energy_meV_per_atom": null, "vibrational_entropy_J_per_K_mol_atoms": null, "isochoric_heat_capacity_J_per_K_mol_atoms": null}, "structure": {"cell": {"a": 8.294, "b": 5.205, "c": 7.739, "beta": 94.32}, "sites": [["Ba", "2a", 0, 0, 0], ["Ti", "2c", 0, 0, 0.5], ["P", "4i", 0.3655, 0, 0.7081], ["O", "4i", 0.2233, 0, 0.5696], ["O", "4i", 0.3158, 0, 0.8922], ["O", "8j", 0.03, 0.2591, 0.3204]], "relaxed_in": "r²SCAN", "starting_structure": "a calculated one from the Materials Project"}, "ground_state": {"method": "r²SCAN", "program": "our DFT code", "energy_above_hull_meV_per_atom": 0, "magnetic_order": "none"}, "notes_on_the_results": {"notes": ["There are imaginary modes at 1 of the 6 wavevectors that were calculated. The lowest calculated mode is 17i cm⁻¹ at q = (1, 0, 1/2). It has 65% of its kinetic energy on Ba and 34% on O, and moves the atoms mostly along b. So the crystal would probably distort at 0 K, unless zero-point motion prevents it. Heat can make such a structure stable, which harmonic phonons can't show.", "The optical frequencies at Γ are without the shift of the longitudinal modes, which takes none above the highest.", "The sums over the modes don't count as values, since they need every mode to be real. With every imaginary mode taken as a real one of the same size, the sums over the zone give a mean frequency of 474 cm⁻¹, a zero-point energy of 88.2 meV per atom, and at 298 K an entropy of 18.1 and a heat capacity of 16.6 J/(K·mol of atoms). The lowest gap in the spectrum runs from 612 to 619 cm⁻¹."]}, "run_times": {"this_property": ["Our DFT code, r²SCAN single point, 27 runs (12 atoms, 128 k-points): 15 to 41 s each on 4 vCPUs, summing to 13 min.", "Our DFT code, r²SCAN single point, 74 runs (24 atoms, 64 k-points): 12 to 22 s each on 16 vCPUs (AMD EPYC), summing to 21 min.", "Our DFT code, r²SCAN DFPT permittivity and Born charges with their ground state (12 atoms, 63 k-points, further k-points of its own for the field's response): 11 s on 16 vCPUs (AMD EPYC).", "phonopy, phonon spectrum and thermal properties from given force constants (12 atoms): 4 s on 4 vCPUs (AMD EPYC).", "phonopy, phonon density of states from given force constants (12 atoms): 3 s on 4 vCPUs (AMD EPYC).", "phonopy, phonon dispersion from given force constants (12 atoms): 2 s on 4 vCPUs (AMD EPYC).", "Together these used 6.4 vCPU-hours."]}}